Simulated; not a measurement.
{"formula": "Ag8SnSe6", "space_group": "Pmn2_1", "property": "a calculation that gave no result", "of": "the gap in a hybrid that is tuned to an exact condition in this crystal", "method": {"name": "an optimally tuned hybrid, starting from the crystal as relaxed in r²SCAN", "program": "Our DFT code; Quantum ESPRESSO 7.5 and the patched development version 8.0dev_s227 for the tuning; Wannier90 4.0.3", "in_general": "It is a PBE-based variant of Wing et al.'s hybrid (arXiv:2012.03278). Exact exchange has a share 1/ε∞ at long range. At short range it is tuned until removing an electron from a valence Wannier function costs its level's depth. Elements beyond Ni bring spin–orbit coupling. On 16 simple solids' measured cells, ours missed measured gaps by 0.13 eV on average, 0.4 at worst, allowing for omitted zero-point motion. Quantum ESPRESSO gives the energies, Wannier90 the function, pydefect the images' term and our DFT code the bands. Our own scripts find the share and the function's level and spread, and take spin–orbit coupling and off-mesh edges from a simpler hybrid."}, "notes": ["Its times may leave out other runs that it had begun."], "structure": {"cell": {"a": 8.057, "b": 7.843, "c": 11.028}, "sites": [["Ag", "2a", 0, 0.1224, 0], ["Ag", "2a", 0, 0.2096, 0.4288], ["Ag", "4b", 0.2181, 0.6663, 0.0978], ["Ag", "4b", 0.212, 0.612, 0.8244], ["Ag", "4b", 0.1921, 0.0338, 0.2226], ["Sn", "2a", 0, 0.7486, 0.475], ["Se", "2a", 0, 0.3128, 0.2031], ["Se", "2a", 0, 0.5007, 0.6225], ["Se", "2a", 0, 0.7915, 0.9561], ["Se", "2a", 0, 1.0051, 0.613], ["Se", "4b", 0.2405, 0.2538, 0.8479]], "relaxed_in": "r²SCAN", "starting_structure": "a measured one from the Crystallography Open Database"}, "notes_on_the_results": {"notes": ["It was stopped before it finished."]}, "run_times": {"this_calculation": ["Our DFT code, r²SCAN DFPT permittivity and Born charges with their ground state (30 atoms, 72 k-points, further k-points of its own for the field's response): 7.5 min on 16 vCPUs (AMD EPYC).", "pydefect, image-charge correction: 1 s on 4 vCPUs (Intel Xeon).", "Our DFT code, PBE-based global hybrid single point, 2 runs (30 atoms, 24 k-points): 7.6 to 10 min each on 32 vCPUs (Intel Xeon).", "Our DFT code, PBE-based global hybrid single point with band energies, unfinished, 2 runs (30 atoms, 24 k-points, bands at 5 k-points): 15 h each on 32 vCPUs."]}}